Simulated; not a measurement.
{"step": "Al(C2H5)2F* → Al(C2H5)2* + F*", "face": "γ-TiAl(110)", "about": "Part of a network of reactions for the thermal atomic layer deposition of TiAl on itself. The slab was cut from the crystal at rev-vdW-DF2's lattice (a = 2.808, c = 4.064 Å), and is 8.4 Å thick, with its lowest 57% of atoms held and Al outermost. Its indices are those of the usual four-atom cell, whose a is √2 times that one. In rev-vdW-DF2 it had the lowest surface energy, by only 1 to 3%, of 8 endings of 5 low-index faces that aren't polar, each in its smallest cell, at chemical potentials midway between those of the film's equilibria with its two neighbouring solids. In rev-vdW-DF2's tests of this slab with Cl, CO and an adatom, a finer k-mesh than the energies' moved an energy of adsorption by up to 0.02 eV (1.3%), a wider cell (where the site was the same) by 0.02 eV (1.4%), and more held layers by 0.09 eV (6.0%), where the percentages are of those energies' mean size. The film is taken to be this form of the crystal, though it may grow in another, or be amorphous. The clean slab has no moment in rev-vdW-DF2, but r²SCAN+rVV10 has a magnetic state that is 5 meV an atom lower, which isn't used.", "method": "Plane-wave PAW DFT in our DFT code. rev-vdW-DF2 made the structures and vibrations, from starts that learned potentials proposed, and r²SCAN+rVV10, optB88-vdW and RPBE are single points on those structures. optB88-vdW is close kin to rev-vdW-DF2, so their agreement shows little, and RPBE has no dispersion, so it binds large fragments too weakly. A star marks what is adsorbed. Each fragment is alone in its cell on a clean face, where a film that grows is crowded and rough. Energies are electronic, with no zero-point energy unless they say so. The slab is Al48Ti36, with its lowest 48 atoms held, in a cell of 1.37 nm² by 27.5 Å, with a dipole correction. Its k-mesh is 2×2 shifted for structures and 3×3 for energies, which are extrapolated from a Gaussian smearing of 0.2 eV. Each energy had a search for lower electronic states. rev-vdW-DF2's also tested for a magnet, and the other methods have spin only where it found one. Wavenumbers are with the slab held still, so by the reduced mass the stretch of a bond to one of its atoms is too low, by up to about half where that atom is much the lighter. Reactants and products are each at their lowest found, and apart, from runs that aren't among those timed here. Free molecules and solids were relaxed in rev-vdW-DF2 too, in cells and meshes of their own, and each method has one cutoff for them and the slab. Atoms count as bonded within 1.22 times the sum of their covalent radii plus 0.1 Å, and hollows of different stacking aren't told apart.", "search": "The learned potential PET-MAD began 18 scans and 40 guesses with the bonds half made, and refined the lowest, which it also tried at 24 other places. Another learned potential climbed from 32 copies of the lowest tops. DFT tried 5 of the lowest paths, and a lower one may exist. Moves between sites and conformers are taken to be faster than the step. One calculator jumped between all these structures, which is the likely cause of any warning on its trajectory's energy.", "known_errors": ["Against 15 barriers of small molecules on Ru, Rh, Ir and NiAl, derived from measurements (three are those of functionals that match molecular beams, one of them RPBE), the mean absolute error was 0.41 eV (46% of the mean size) in rev-vdW-DF2, 0.50 (55%) in r²SCAN+rVV10, 0.35 (39%) in optB88-vdW and 0.16 (18%) in RPBE. On average rev-vdW-DF2 put the 7 from the gas 0.56 eV (77%) too low, the 5 splittings on the surface 0.29 eV (31%) too low and the 3 recombinations 0.28 eV (22%) too high. In rev-vdW-DF2, 29 differences between them of over 0.2 eV (0.87 on average) were 58% off, and 86% had the right sign. So rev-vdW-DF2 missed our pass mark (0.2 eV and 25%, with differences under 50% off and 85% right in sign). RPBE met it. Trends between faces are barely tested. No measured case had a halogen, a precursor or a large ligand, or was on Mo or a silicide.", "In all 26 whole reactions that were checked against tabulated enthalpies (of metal halides, carbonyls and RuO₄), all four methods put the way from the gaseous precursor to the film too far uphill, by a mean 1.6 to 1.9 eV a molecule (47% to 57% of the mean size). Their spread doesn't show this error, and how it's shared among the steps is unknown.", "A random 162 steps were searched again on PET-MAD alone, about three times as hard and from another seed. In rev-vdW-DF2 its top was over 0.1 eV lower (about 14% of a typical barrier) in 24, and that much higher in 11. Only 10 of the lower ones were converged saddles that lead to the products, and those were at most 0.5 eV lower.", "As a test of the program alone, VASP made r²SCAN+rVV10 single points on the same structures for 1099 steps of smaller fragments without spin. Its barriers differed from our DFT code's by a mean 0.004 eV (0.6% of their mean size), and by at most 0.03."], "outcome": "The top is a saddle that was converged on DFT's forces, with a negative curvature along its mode. DFT relaxations from its two sides gave the structures before and after it. Those could stop at 0.05 eV/Å, so either may be a shelf and no true minimum.", "top_above_the_reactants_eV": {"rev-vdW-DF2": 0.5, "r²SCAN+rVV10": 0.6, "optB88-vdW": 0.52, "RPBE": 0.43, "range": "0.17 eV, 33% of their mean size (0.10 eV without RPBE)"}, "top_above_the_free_molecule_eV": {"rev-vdW-DF2": -1.09, "r²SCAN+rVV10": -1.26, "optB88-vdW": -1.09, "RPBE": -0.17, "range": "1.09 eV, 121% of their mean size (0.17 eV without RPBE)", "signs": "agree"}, "rates": {"about": "By transition-state theory, at kT/h over the highest in free energy of the top and the two sides, with no tunnelling, diffusion or count of equivalent paths. Where two fragments meet, a constant is per site, and is to be multiplied by both coverages. The adsorbate's atoms vibrate harmonically on a rigid slab, with imaginary modes and those under 50 cm⁻¹ raised to that, which understates the entropy of what is loosely bound.", "°C": [200, 300, 400], "forward": {"rev-vdW-DF2_zero_point_change_to_the_top_eV": -0.02, "rev-vdW-DF2_prefactor_over_the_top_at_300_°C_per_s": "1.0e+13", "log10_rate_constant_per_s": {"rev-vdW-DF2": [7.8, 8.8, 9.4], "r²SCAN+rVV10": [6.8, 7.9, 8.7], "optB88-vdW": [7.6, 8.6, 9.3], "RPBE": [8.5, 9.3, 9.9], "range": [1.7, 1.4, 1.2], "range_without_RPBE": [1.0, 0.9, 0.7]}}, "from_the_gas": {"about": "Of an ideal gas that is trapped at every collision, and then either leaves or takes this step, on 15 sites a nm².", "collisions_per_site_and_s_at_10_Pa": [7900.0, 7200.0, 6600.0], "log10_chance_per_collision": {"rev-vdW-DF2": [0.0, 0.0, 0.0], "r²SCAN+rVV10": [0.0, 0.0, 0.0], "optB88-vdW": [0.0, 0.0, 0.0], "RPBE": [-4.3, -4.5, -4.6], "range": [4.3, 4.5, 4.6], "range_without_RPBE": [0.0, 0.0, 0.0]}}}, "in_rev-vdW-DF2": {"apart": {"Al(C2H5)2F*": "Al to 3 Al and 1 Ti; C to 1 Al; F to 1 Al", "F*": "F to 2 Al"}, "along_the_path": {"before": {"eV_against_the_top_on_the_structures_mesh": -0.46, "parting_Al1–F16_Å": 1.89, "bonded": "Al to 3 Al and 1 Ti; C to 1 Al; F to 1 Al"}, "top": {"eV_against_the_top_on_the_structures_mesh": 0.0, "parting_Al1–F16_Å": 3.66, "bonded": "Al to 2 Al and 2 Ti; C to 1 Al; F to 1 Al"}, "after": {"eV_against_the_top_on_the_structures_mesh": -0.09, "parting_Al1–F16_Å": 4.48, "bonded": "Al to 4 Al and 1 Ti; C to 1 Al; F to 1 Al"}}, "at_the_top": {"bonds_to_the_slab_Å": {"Al1–Al(s)": [2.49, 2.72], "Al1–Ti(s)": [2.88, 3.0], "C2–Al(s)": [2.24], "F16–Al(s)": [1.71]}, "own_bonds_Å": {"Al1–C2": 2.18, "C2–C5": 1.53, "Al1–C9": 2.0, "C9–C12": 1.54}, "bader_charge_e": -1.42, "bader_charges_e": {"Al1": 1.03, "C2": -0.86, "C5": 0.01, "C9": -0.65, "C12": 0.03, "F16": -0.91}, "work_function_eV": {"clean": 4.29, "with_it": 4.3}, "d_band_centre_of_the_bonded_atoms_when_clean_eV": 1.13, "largest_move_of_a_slab_atom_Å": 0.33, "wavenumbers_cm-1": "42i 54 60 65 85 91 122 129 143 173 183 208 243 266 312 387 505 536 571 607 875 887 931 938 971 976 1157 1166 1195 1201 1357 1360 1366 1389 1429 1432 1445 1448 2882 2902 2903 2913 2934 2945 2962 2964 2976 2991", "structure_Å": "Al1 0.00 0.00 1.37; C2 -1.94 -0.02 2.37; H3 -1.50 -0.80 3.03; H4 -2.94 -0.46 2.19; C5 -2.10 1.32 3.10; H6 -2.74 2.01 2.52; H7 -2.59 1.19 4.08; H8 -1.15 1.84 3.28; C9 1.17 -0.14 2.98; H10 0.80 0.60 3.72; H11 2.20 0.19 2.75; C12 1.20 -1.54 3.60; H13 1.80 -1.57 4.53; H14 0.19 -1.91 3.85; H15 1.64 -2.28 2.91; F16 -1.95 -3.03 2.00; Ti(s) 0.04 -1.51 -1.23; Ti(s) 0.12 1.21 -1.24; Al(s) 2.32 -0.18 -0.05; Al(s) -2.17 -0.11 0.15; Al(s) -1.93 -2.98 0.29"}}, "notes": ["Al(C2H5)2* has no energy, as it relaxed to Al(C2H5)* + C2H5*.", "No barrier was sought between the gas and its adsorbed state."], "run_times": ["a search for a fragment's poses with the learned potential PET-MAD (100 atoms): 1,425 s on 16 vCPUs (AMD EPYC).", "a search for a step's saddles with the learned potential PET-MAD (100 atoms): 1,966 s on 16 vCPUs (AMD EPYC).", "rev-vdW-DF2 search for a saddle and its ends in our DFT code, with the learned potential PET-MAD choosing the steps, 2 runs (100 atoms): 996 to 1,669 s each on 16 vCPUs (AMD EPYC, Intel Xeon).", "rev-vdW-DF2 relaxation of a slab in our DFT code (84 atoms): 24 s on 16 vCPUs (AMD EPYC).", "rev-vdW-DF2 single point on a slab in our DFT code, with a search for lower electronic states, 3 runs (84 to 100 atoms): 22 to 558 s each on 16 vCPUs (AMD EPYC, Intel Xeon).", "r²SCAN+rVV10 single point on a slab in our DFT code, with a search for lower electronic states, 2 runs (84 to 100 atoms): 122 to 273 s each on 16 vCPUs (AMD EPYC, Intel Xeon).", "optB88-vdW single point on a slab in our DFT code, with a search for lower electronic states, 2 runs (84 to 100 atoms): 37 to 70 s each on 16 vCPUs (AMD EPYC, Intel Xeon).", "RPBE single point on a slab in our DFT code, with a search for lower electronic states, 2 runs (84 to 100 atoms): 27 to 63 s each on 16 vCPUs (AMD EPYC, Intel Xeon).", "searches for saddles and their ends with a learned potential, and not DFT (100 atoms): 22 s on one shared H100.", "rev-vdW-DF2 force constants of an adsorbate by finite differences in our DFT code, 3 runs (100 atoms): 542 to 2,180 s each on 16 vCPUs (AMD EPYC, Intel Xeon)."]}